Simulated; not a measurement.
{"formula": "La2Ti2O5S2", "space_group": "I4/mmm", "property": "spin–orbit splittings at the band edges", "method": {"name": "r²SCAN with spin–orbit coupling", "program": "dft", "known_error": "In our tests on 11 semiconductors with no atom heavier than tellurium, r²SCAN's split-off energies were typically 5% under the measured ones (in Carrier and Wei, arXiv:cond-mat/0403409), while its gaps are usually too narrow, and its spin splittings have had only one test against measurement (Sakano et al., arXiv:1205.3005)."}, "notes": ["The bands, and so the gap, were made self-consistent with spin–orbit coupling, with no atom moved.", "The crystal has an inversion, which with time reversal keeps every level twofold, so no band's spins are split.", "Coordinates of k are in the reciprocal axes of the conventional cell.", "The remaining notes are on the crystal's structure and ground state.", "The gap in r²SCAN is typically 20 to 30% too narrow, by our tests."], "values": {"r²SCAN_gap_without_the_coupling_eV": 1.26, "r²SCAN_gap_with_the_coupling_eV": 1.19, "valence_top_at": "near k = (0, 0, 0.92)", "conduction_bottom_at": "Γ", "valence_spin_splitting_meV": 0, "valence_spin_splitting_coefficient_α_eV_Å": 0, "conduction_spin_splitting_meV": 0, "conduction_spin_splitting_coefficient_α_eV_Å": 0}, "structure": {"cell": {"a": 3.895, "c": 23.469}, "sites": [["La", "4e", 0, 0, 0.3356], ["Ti", "4e", 0, 0, 0.0763], ["O", "2a", 0, 0, 0], ["O", "8g", 0, 0.5, 0.0942], ["S", "4e", 0, 0, 0.2019]], "relaxed_in": "r²SCAN", "starting_structure": "a calculated one from the Alexandria database"}, "ground_state": {"method": "r²SCAN", "program": "dft", "energy_above_hull_meV_per_atom": 6, "magnetic_order": "none"}, "notes_on_the_results": {"notes": ["Without the coupling, the valence edge at the zone-boundary point k = (0, 0, 1) has three levels within 291 meV. With it, the second pair of levels there lies 128 meV lower than the first, and the third 379 meV lower. The closest fit to one threefold level has a split-off energy of 184 meV. That doesn't count as a value, since the fit misses one of the levels by 23 meV.", "Without the coupling, the conduction edge isn't a threefold level that lies clear of the other bands, so it gets no split-off energy."]}, "run_times": {"this_property": ["r²SCAN+SOC single point with band energies (11 atoms, 49 k-points, with a search for the band edges over many further k-points): 21 s on 16 vCPUs (AMD EPYC)."]}}